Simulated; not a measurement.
{"formula": "Pa3N4Se", "space_group": "P4/mmm", "property": "orbital make-up of the electronic states", "method": {"name": "r²SCAN, with Löwdin's projections of the states", "program": "our DFT code", "known_error": "In our tests on 61 crystals, our DFT code and VASP agreed within 0.05 eV on a centre and 1 point on a share nine times in ten, but another choice of orbitals often changes a share by 10 to 60% of itself, and typically moves a centre by 0.1 eV, or by 0.3 for an early metal's d and 0.7 for a metal's p."}, "notes": ["Our DFT code projects the states on free atoms' orbitals, made orthogonal by Löwdin's method, and our own script averages over energy, so counts and shares are approximate.", "A shell's centre is the mean energy of the middle 80% of its filled states, over all its element's atoms, and its marks are the means around their 10% and 90% points. Its count includes its share of the bonds, so a formally empty shell has one too.", "What a shell has below the lowest energy that is counted, as in the 2s bands of N, O and F, is left out, so its count can be short.", "Energies are from the Fermi level, and states are counted down to −12 eV. A shell may have gaps between its marks, so its centre is a mean and needn't be a level. Weight in a distant band can pull a mark far out, and the centre too.", "In reality the 5f states of Pa are much changed by spin–orbit coupling and by correlation, which are left out, so their figures are only a rough guide.", "Densities of states are of both spins, and are converged to about 5%, except beside narrow peaks and in dips. Those at the Fermi level are averaged over about 0.1 eV, so beside a steep edge they take in its tail.", "The rest of the states lies in shells that aren't named, such as most elements' outer s, or in no orbital, as between the atoms. Most metals' empty p shells aren't projected on, so their neighbours' counts and shares take in part of that weight.", "The d shell of Pa is wide enough to take in part of the neighbours' states, so its weight in the filled states and at the Fermi level can be too high.", "These states are calculated without spin–orbit coupling, which would split Se 4p.", "The remaining notes are on the crystal's structure and ground state.", "Few compounds of Pa have been made, so a missing competing phase is likelier than usual.", "DFT can miss strong correlation in the 5f bands of protactinium, so the real states at the Fermi level may be quite different.", "r²SCAN can give a metal moments that are too large, or that the real one lacks, and can choose the wrong order."], "caution": "The crystal's structure or ground state is in some doubt; see the notes after the results.", "values": {"filled_shells": {"Pa 6d": {"electrons_per_atom": 1.8, "centre_eV": -4.61, "lower_mark_eV": -5.8, "upper_mark_eV": -2.6}, "Pa 5f": {"electrons_per_atom": 1.6, "centre_eV": -2.95, "lower_mark_eV": -4.7, "upper_mark_eV": -0.6}, "N 2p": {"electrons_per_atom": 3.7, "centre_eV": -3.96, "lower_mark_eV": -5.6, "upper_mark_eV": -2.4}, "Se 4p": {"electrons_per_atom": 4.5, "centre_eV": -3.74, "lower_mark_eV": -5.4, "upper_mark_eV": -2.5}}, "states_at_the_fermi_level_per_eV_per_atom": 0.19, "mean_states_per_eV_per_atom_in_ranges_from_the_fermi_level": {"−1.5 to 0 eV": 0.083, "−0.3 to 0 eV": 0.29, "0 to 0.3 eV": 0.34, "0 to 1.5 eV": 1.98}, "shares_at_the_fermi_level_percent": {"Pa 5f": 79, "Pa 6d": 16, "N 2p": 2, "the rest": 3}, "states_at_the_fermi_level_per_eV_per_atom_of_its_element": {"Pa 6d": 0.08, "Pa 5f": 0.4, "N 2p": 0.008, "Se 4p": 0.006}}, "structure": {"cell": {"a": 3.867, "c": 8.751}, "sites": [["Pa", "1a", 0, 0, 0], ["Pa", "2h", 0.5, 0.5, 0.2845], ["N", "4i", 0, 0.5, 0.1595], ["Se", "1b", 0, 0, 0.5]], "relaxed_in": "r²SCAN", "starting_structure": "a calculated one from the Alexandria database"}, "ground_state": {"method": "r²SCAN", "program": "our DFT code", "energy_above_hull_meV_per_atom": 0, "magnetic_order": "ferromagnetic"}, "notes_on_the_results": {"notes": ["Within 1.5 eV of the Fermi level the density of states, per eV and atom and averaged over about 0.1 eV, is highest (3.54) at +1.25 eV. Unaveraged, it is under 0.002, as in a gap or a very light band, from about −1.78 to −0.73 eV.", "The remaining notes are on the crystal's structure and ground state.", "The ground state's bands, in r²SCAN, touch or overlap only slightly, and that functional can close a real gap."]}, "run_times": {"this_property": ["Our DFT code, r²SCAN single point with density of states (8 atoms, 324 k-points, 2,312-point k-mesh for the density of states, spin-polarised): 13 s on 16 vCPUs (AMD EPYC)."]}}